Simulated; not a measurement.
{"formula": "RbTlW2O8", "space_group": "P-3m1", "property": "spin–orbit splittings at the band edges", "method": {"name": "r²SCAN with spin–orbit coupling", "program": "dft", "known_error": "In our tests on 11 semiconductors with no atom heavier than tellurium, r²SCAN's split-off energies were typically 5% under the measured ones (in Carrier and Wei, arXiv:cond-mat/0403409), while its gaps are usually too narrow, and its spin splittings have had only one test against measurement (Sakano et al., arXiv:1205.3005)."}, "notes": ["The bands, and so the gap, were made self-consistent with spin–orbit coupling, with no atom moved.", "The crystal has an inversion, which with time reversal keeps every level twofold, so no band's spins are split.", "The remaining notes are on the crystal's structure and ground state.", "In a wide-gap oxide of Ti, V, Nb, Ta, Mo or W, the gap in r²SCAN is typically 0 to 15% below the measured edge of absorption, by our tests."], "caution": "The crystal's structure or ground state is in some doubt; see the notes after the results.", "structure": {"cell": {"a": 5.951, "c": 7.659}, "sites": [["Rb", "1a", 0, 0, 0], ["Tl", "1b", 0, 0, 0.5], ["W", "2d", "1/3", "2/3", 0.2488], ["O", "2d", "1/3", "2/3", 0.0221], ["O", "6i", 0.1683, 0.8317, 0.3208]], "relaxed_in": "r²SCAN", "starting_structure": "a calculated one from the Open Quantum Materials Database"}, "values": {"r²SCAN_gap_without_the_coupling_eV": 3.75, "r²SCAN_gap_with_the_coupling_eV": 3.76, "valence_top_at": "M", "conduction_bottom_at": "A", "valence_spin_splitting_meV": 0, "valence_spin_splitting_coefficient_α_eV_Å": 0, "conduction_spin_splitting_meV": 0, "conduction_spin_splitting_coefficient_α_eV_Å": 0}, "ground_state": {"method": "r²SCAN", "program": "dft", "energy_above_hull_meV_per_atom": 59, "magnetic_order": "none"}, "notes_on_the_results": {"notes": ["Without the coupling, neither edge is a threefold level that lies clear of the other bands, so no split-off energy is given.", "The remaining notes are on the crystal's structure and ground state.", "Another structure of this formula, one built by analogy with a form of RbNdW₂O₈, in space group C2/c, lies 57 meV per atom below the crystal."]}, "run_times": {"this_property": ["r²SCAN+SOC single point with band energies (12 atoms, 48 k-points, with a search for the band edges over many further k-points): 11 s on 16 vCPUs (Intel Xeon)."]}}